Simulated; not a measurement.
{"reaction": "SnCl → Sn + Cl", "what": "Loss of Cl from tin monochloride as a radical, in the gas", "about": "Each species is calculated as one uncharged molecule in vacuum, in its lowest form found, whatever its form in a real solid, liquid or vapour. Molecules are chosen to fill series, and some have never been made.", "series": ["Loss of Cl from MCl as a radical, in the gas", "Loss of X from SnX as a radical, in the gas", "Loss of Cl from SnClₙ as a radical, in the gas"], "method": {"program": "The DFT code, in Gaussian basis sets, with all electrons and scalar relativity (X2C).", "structures": "Shapes, conformers and spins were searched with the learned potential OrbMol-v2. The lowest few of each spin were then relaxed in PBE0-D3(BJ), which also gave the harmonic vibrations. That used x2c-TZVPPall on C and H, and the energies' basis on other atoms.", "energies": "Single points on those structures, each with a search for lower electronic states, in x2c-TZVPPall (quadruple zeta from K on) with added diffuse functions, and with no counterpoise correction. Open shells are unrestricted, and so is a singlet where that lowers it. Each species has the spin that is lowest in ωB97M-V, which is the main method. ωB97M(2) is a double hybrid.", "CCSD(T)": "On restricted Hartree–Fock orbitals, in x2c-TZVPPall, plus MP2's change on going to x2c-QZVPPall with added diffuse functions. Hf to Hg instead have cc-pwCVTZ-PP and cc-pwCVQZ-PP, with core potentials. The valence is correlated, with any shells just under it, and the rest is frozen. It isn't extrapolated to a complete basis.", "thermal_terms": "An ideal gas at 1 bar, of rigid rotors with PBE0-D3(BJ)'s unscaled harmonic vibrations. The entropy of modes under about 100 cm⁻¹ is damped by Grimme's formula. Only one conformer counts, so entropies and free energies of floppy molecules are rough. All the methods share these terms, and the spin–orbit shift.", "charges_and_bond_orders": "Intrinsic charges and spin populations come from the DFT code's own form of intrinsic atomic orbitals, and bond orders are Wiberg–Mayer indices in similar orbitals.", "spin_orbit_coupling": "Only degenerate radicals' first-order lowering is counted, from their PBE0 orbitals, or for a free atom from the DFT code's built-in PBE atom."}, "check_against_measurements": "On 36 measured main-group bond enthalpies (nearly all to H, halogens or alkyls, and none of them to Ga or In), ωB97M-V is off by a mean of 10 kJ/mol (3.1%), and passes the marks that were set beforehand. Its changes between like molecules are 18% off, and 40 of the 40 clear ones have the right sign. The other methods' mean errors are PBE0-D3(BJ) 4.7% on 39, r²SCAN-D4 5.4% on 39, ωB97M(2) 3.3%, CCSD(T) 3.3% on 38. Cases that the two ωB97M functionals were probably fitted to don't count for those.", "check_of_the_search": "Of 139 random reactions that were searched again, with 2.5 times the effort and other random starts, 0 of 263 species and 2 of 32 saddles came out over 4 kJ/mol lower. The largest fall in a barrier was 41 kJ/mol (13%). The reaction enthalpies moved by a mean of 0.1 kJ/mol (0.04%). That leaves out 1 whose repeat hadn't ended.", "doubts": ["SnCl has a degenerate ground state, whose spin–orbit lowering (about 13 kJ/mol to first order) is treated only roughly, and may be missed in part or wholly. Every method shares that error.", "Sn has a degenerate ground state, whose spin–orbit lowering (about 31 kJ/mol to first order) is treated only roughly, and may be missed in part or wholly. Every method shares that error."], "products_less_reactants": {"enthalpy_at_298_K_kJ_per_mol": {"ωB97M-V": 365.4, "PBE0-D3(BJ)": 366.0, "r²SCAN-D4": 372.2, "ωB97M(2)": 361.0, "CCSD(T)": 353.0}, "agreement": "The 5 values agree on its sign. They span 19 kJ/mol, or 5% of ωB97M-V's.", "its_parts_kJ_per_mol": {"ωB97M-V electronic energy": 385.8, "spin–orbit shift": -21.2, "PBE0-D3(BJ) zero-point energy": -2.1, "heating to 298 K": 2.8}, "PBE0-D3(BJ)_entropy_at_298_K_J_per_mol_K": 80, "ωB97M-V_Gibbs_energy_at_1_bar_kJ_per_mol": {"298 K": 341, "500 K": 325, "700 K": 307}, "D3(BJ)_dispersion's_part_of_PBE0's_value_kJ_per_mol": 3.6}, "the_broken_bond_in_PBE0-D3(BJ)": {"ligand": "Cl", "distances_Å": {"Sn–Cl": 2.369}, "bond_order": 1.02, "relaxed_force_constant_N_per_m": 193, "ligand's_intrinsic_charge_e": -0.39, "ligand's_Bader_charge_e": -0.62, "electronic_energy_to_part_the_unrelaxed_fragments_kJ_per_mol": 386, "their_relaxation_afterwards_kJ_per_mol": {"the rest": 0, "the ligand": 0}}, "ceilings_on_the_rate": {"method": "A rough ceiling, as no path was searched: the equilibrium constant, times the rate at which the two products would rejoin if every collision of hard spheres 5 Å across did so, and at most kT/h. A barrier to rejoining, a change of spin or the need to line up makes the real rate lower, perhaps by powers of ten. It's the forward rate alone, in the high-pressure limit, so a small molecule at a reactor's pressure can be far slower, and a surface far faster. The rates aren't checked against measurements, and an error of 10 kJ/mol changes one 8-fold at 300 °C. The methods share their entropies, whose error can be tenfold too, and isn't in the spread.", "200 °C": {"log10_of_the_rate_per_s": {"ωB97M-V": -26.2, "PBE0-D3(BJ)": -26.3, "r²SCAN-D4": -27.0, "ωB97M(2)": -25.8, "CCSD(T)": -24.9}, "spread_across_methods_in_powers_of_ten": 2.1, "in_ωB97M-V": {"set_by": "the products' parting", "ΔH_kJ_per_mol": 367, "log10_of_the_prefactor_of_exp(−ΔH/RT)_per_s": 14.3}}, "300 °C": {"log10_of_the_rate_per_s": {"ωB97M-V": -19.2, "PBE0-D3(BJ)": -19.3, "r²SCAN-D4": -19.8, "ωB97M(2)": -18.8, "CCSD(T)": -18.1}, "spread_across_methods_in_powers_of_ten": 1.8, "in_ωB97M-V": {"set_by": "the products' parting", "ΔH_kJ_per_mol": 368, "log10_of_the_prefactor_of_exp(−ΔH/RT)_per_s": 14.3}}, "400 °C": {"log10_of_the_rate_per_s": {"ωB97M-V": -14.3, "PBE0-D3(BJ)": -14.3, "r²SCAN-D4": -14.8, "ωB97M(2)": -13.9, "CCSD(T)": -13.3}, "spread_across_methods_in_powers_of_ten": 1.5, "in_ωB97M-V": {"set_by": "the products' parting", "ΔH_kJ_per_mol": 369, "log10_of_the_prefactor_of_exp(−ΔH/RT)_per_s": 14.4}}}, "species": [{"species": "SnCl", "name": "tin monochloride", "formula": "ClSn", "spin": "doublet", "⟨S²⟩_in_ωB97M-V": 0.753, "spins_tried": ["doublet", "quartet"], "starts_relaxed": {"by the learned potential": 18, "by DFT, until clearly higher": 2}, "in_PBE0-D3(BJ)": {"bonds_to_the_centre": [{"ligand": "Cl", "count": 1, "distances_Å": {"Sn–Cl": 2.369}, "bond_order": 1.02, "relaxed_force_constant_N_per_m": 193, "ligand's_intrinsic_charge_e": -0.39}], "centre's_charge_e": {"intrinsic": 0.39, "Bader": 0.62}, "centre's_intrinsic_spin_population": 0.96, "dipole_moment_D": 2.54, "highest_filled_level_eV": -5.0, "orbital_gap_eV": 1.83, "zero_point_energy_kJ_per_mol": 2.1, "entropy_at_298_K_J_per_mol_K": 253, "strongest_harmonic_infrared_bands_[cm⁻¹,km/mol]": [[347, 66]], "atoms_Å": "Sn 0.000 0.000 0.000; Cl -0.197 -2.346 0.257"}}, {"species": "Sn", "name": "tin atom", "formula": "Sn", "spin": "triplet", "⟨S²⟩_in_ωB97M-V": 2.003, "spins_tried": ["singlet", "triplet"], "electronic_energies_of_other_low_spins_over_this_one_kJ_per_mol": {"broken-symmetry singlet (a mixture of spins, with ⟨S²⟩ = 1.01 in ωB97M-V)": {"ωB97M-V": 21.4, "PBE0-D3(BJ)": 25.5, "r²SCAN-D4": 20.5, "ωB97M(2)": 26.9}}, "in_PBE0-D3(BJ)": {"centre's_intrinsic_spin_population": 2.0, "dipole_moment_D": 0.0, "highest_filled_level_eV": -5.04, "orbital_gap_eV": 1.82, "zero_point_energy_kJ_per_mol": 0.0, "entropy_at_298_K_J_per_mol_K": 168, "atoms_Å": "Sn 0.000 0.000 0.000"}}, {"species": "Cl", "name": "chlorine atom", "formula": "Cl", "smiles": "[Cl]", "spin": "doublet", "⟨S²⟩_in_ωB97M-V": 0.752}], "run_times": ["search over shapes, conformers and spins, with the learned potential OrbMol-v2 (2 atoms): 8 s on 4 vCPUs (AMD EPYC).", "PBE0-D3(BJ) relaxations and vibrations, in the DFT code, 3 runs (1 to 2 atoms): 5 to 36 s each on 4 vCPUs (AMD EPYC, Intel Xeon).", "single points in four functionals, with PBE0's charges and bond orders, in the DFT code, 4 runs (1 to 2 atoms): 7 to 23 s each on 4 vCPUs (AMD EPYC, Intel Xeon).", "PBE0 single points without and with spin–orbit coupling, in the DFT code, 3 runs (1 to 2 atoms): 3 to 6 s each on 4 vCPUs (AMD EPYC).", "CCSD(T) in a triple-zeta basis, and MP2 in a quadruple-zeta one, in the DFT code, 3 runs (1 to 2 atoms): 4 to 9 s each on 4 vCPUs (AMD EPYC).", "PBE0-D3(BJ) single points of the two unrelaxed fragments, in the DFT code (1 atoms): 2 s on 4 vCPUs (AMD EPYC)."]}